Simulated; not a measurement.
{"formula": "GaAl7N8", "space_group": "Cm", "property": "a dopant's or impurity's charge states, levels and formation energy", "of": {"defect": "Mo on Al's site", "site": ["Al", "4b", 0.2511, 0.2502, 0.5008]}, "series": ["Guests on Al's site in GaAl7N8 (Cm)", "Mo on Al's site in different crystals"], "results": {"r²SCAN": {"method": {"name": "r²SCAN supercell at one k-point, searched from several starting structures in PBEsol, corrected for its size, and set against HSE06's band edges, with the energies of the states that are stable or nearly so from a larger supercell of 128 atoms", "program": "VASP 6.6.1 for the supercells and the alignment of the band edges, and our DFT code for the host's permittivities, gap in HSE06 and competing phases, with our own scripts for the search, the relaxations and the size correction", "known_error": "As it's run here, against 33 measured levels of 4d and 5d metals on a site (21 in Si or Ge), this method was 0.18 eV off on average, or 14% of the gap (35% at worst), and mostly too high, where guessing mid-gap is 26% off. Any that it didn't find in the gap (5) count as at its edge. That passed our mark. The tests of the method as it's run here weren't blind: the calculation, and our rules for which values count, were refined after results on those cases had been seen, though nothing was fitted to them. Formation energies were checked only for 8 interstitial 3d metals in Si, and were 0.43 eV (16%) from measured ones on average, and mostly too low.", "formation_energies": "They are VASP's, all lowered by 0.08 eV, which is our DFT code's difference from it on single points at a charge of +1, each with its own elements. That is because VASP's PAW files here are lighter."}, "values": {"host_band_gap_in_HSE06_eV": 5.23, "stable_charges": [3, 2, 1, 0, -1, -2], "transition_levels": [{"charges": "+3/+2", "above_valence_band_eV": 1.2, "below_conduction_band_eV": 4.03}, {"charges": "+2/+1", "above_valence_band_eV": 1.76, "below_conduction_band_eV": 3.46}, {"charges": "+1/0", "above_valence_band_eV": 3.87, "below_conduction_band_eV": 1.35}, {"charges": "0/-1", "above_valence_band_eV": 4.48, "below_conduction_band_eV": 0.75}, {"charges": "-1/-2", "above_valence_band_eV": 5.13, "below_conduction_band_eV": 0.1}], "formation_energy_with_fermi_level_at_valence_band_top_eV": {"+3": -3.13, "+2": -1.93, "+1": -0.17, "0": 3.71, "-1": 8.19, "-2": 13.32, "-3": 19.32}, "formation_energy_with_fermi_level_in_mid_gap_eV": 2.45, "growth_for_these_energies": {"favours_the_defect": "most", "chemical_potentials_from_elements_at_0_K_eV": {"Mo": -0.16, "Al": -2.23}, "in_equilibrium_with": ["N₂ gas at 1000 K and 1 bar", "solid Mo₃Ga from the Materials Project", "solid GaN from the Materials Project", "solid AlN from the Materials Project"]}, "unpaired_electrons": {"+3": 0, "+2": 1, "+1": 2, "0": null, "-1": null, "-2": 5}}, "bader_charges": {"method": "Bader's partition of r²SCAN's density in our DFT code, on VASP's structures and spins, in units of e. They are usually much smaller than formal charges.", "by_the_cell's_charge": {"+3": {"guest": 2.34, "atom_that_it_replaces": 2.5, "nearest_neighbours": [{"element": "N", "count": 4, "mean_charge": -1.84, "in_the_perfect_crystal": -2.39}]}, "+2": {"guest": 2.1, "atom_that_it_replaces": 2.5, "nearest_neighbours": [{"element": "N", "count": 4, "mean_charge": -1.96, "in_the_perfect_crystal": -2.39}]}, "+1": {"guest": 1.84, "atom_that_it_replaces": 2.5, "nearest_neighbours": [{"element": "N", "count": 4, "mean_charge": -2.06, "in_the_perfect_crystal": -2.39}]}, "0": {"guest": 1.53, "atom_that_it_replaces": 2.5, "nearest_neighbours": [{"element": "N", "count": 4, "mean_charge": -2.15, "in_the_perfect_crystal": -2.39}]}, "−1": {"guest": 1.14, "atom_that_it_replaces": 2.5, "nearest_neighbours": [{"element": "N", "count": 4, "mean_charge": -2.22, "in_the_perfect_crystal": -2.39}]}, "−2": {"guest": 0.7, "atom_that_it_replaces": 2.5, "nearest_neighbours": [{"element": "N", "count": 4, "mean_charge": -2.28, "in_the_perfect_crystal": -2.39}]}}}, "second_code": {"method": "Our DFT code repeated the stable states in r²SCAN as single points on VASP's structures and spins, with its own PAW files and its own energies of the elements. It then searched each for a lower electronic state, with the spin free and the atoms held. The structures, the band edges, any change in a larger supercell and any hydrogen-like estimate are taken from the first calculation, so those aren't checked.", "levels_above_valence_band": {"(+3/+2)": {"VASP_eV": 1.2, "dft_eV": 1.21, "difference_as_percent_of_the_gap": 0.2}, "(+2/+1)": {"VASP_eV": 1.76, "dft_eV": 1.76, "difference_as_percent_of_the_gap": 0.0}, "(+1/0)": {"VASP_eV": 3.87, "dft_eV": 3.87, "difference_as_percent_of_the_gap": -0.1}, "(0/−1)": {"VASP_eV": 4.48, "dft_eV": 4.47, "difference_as_percent_of_the_gap": -0.1}, "(−1/−2)": {"VASP_eV": 5.13, "dft_eV": 5.13, "difference_as_percent_of_the_gap": 0.0}}, "formation_energy_from_the_elements_in_mid_gap": {"VASP_eV": 4.59, "dft_eV": 4.51, "difference_as_percent": -1.7}, "search_by_charge": {"+3": "It found no state more than 0.05 eV lower.", "+2": "It found no state more than 0.05 eV lower.", "+1": "It found no state more than 0.05 eV lower.", "0": "It found no state more than 0.05 eV lower.", "−1": "It found no state more than 0.05 eV lower.", "−2": "It found no state more than 0.05 eV lower."}}, "g0w0": {"method": "Our DFT code ran G₀W₀ from r²SCAN, without spin–orbit coupling, on the host's own cell, with a k-mesh of 3×3×3, and on the defect's closed shells, with the supercell's 64 sites and one k-point. A closed shell's quasiparticle gives the level with the atoms held, and our own code corrects that for the cell's size, taking its charge as a point. VASP's energy of the relaxation that follows is added where an electron leaves, and subtracted where one arrives. A level that takes several electrons at once is the mean of its steps. These levels weren't converged in the cell's size or checked against measurements, and a d or f level can depend strongly on the functional from which G₀W₀ starts.", "host's_gap_eV": 5.96, "levels": {"(+3/+2)": {"r²SCAN's_level_as_percent_of_HSE06's_gap": 23, "G₀W₀'s_level_above_its_valence_band_eV": 1.3, "as_percent_of_its_gap": 22, "steps": [{"from_charge": 3, "to_charge": 2, "G₀W₀'s_level_with_the_atoms_held_eV": 1.91, "r²SCAN's_relaxation_energy_eV": 0.66, "change_in_a_larger_supercell_eV": 0.04}]}}}}, "HSE06": {"method": {"name": "HSE06 supercell at one k-point, with the atoms relaxed from where r²SCAN left them after a search in PBEsol, and corrected for its size, with r²SCAN's changes of energy in a larger supercell of 128 atoms", "program": "Our DFT code, after the semilocal runs in VASP 6.6.1, with our own scripts for the search, the relaxations and the size correction", "known_error": "As it's run here, against 33 measured levels of 4d and 5d metals on a site (21 in Si or Ge), this method was 0.12 eV off on average, or 10% of the gap (32% at worst), and mostly too high, where guessing mid-gap is 26% off. Any that it didn't find in the gap (6) count as at its edge. That passed our mark. The tests of the method as it's run here weren't blind: the calculation, and our rules for which values count, were refined after results on those cases had been seen, though nothing was fitted to them."}, "values": {"host_band_gap_eV": 5.23, "stable_charges": [3, 2, 1, 0, -1, -2], "transition_levels": [{"charges": "+3/+2", "above_valence_band_eV": 0.97, "below_conduction_band_eV": 4.26}, {"charges": "+2/+1", "above_valence_band_eV": 1.59, "below_conduction_band_eV": 3.64}, {"charges": "+1/0", "above_valence_band_eV": 3.68, "below_conduction_band_eV": 1.55}, {"charges": "0/-1", "above_valence_band_eV": 4.36, "below_conduction_band_eV": 0.87}, {"charges": "-1/-2", "above_valence_band_eV": 5.05, "below_conduction_band_eV": 0.18}], "capture_of_a_carrier": {"charge_before": 2, "captures": "electron", "zero_phonon_line_eV": 3.64, "relaxation_energy_eV": 0.71, "mean_phonon_energy_meV": 95, "huang_rhys_factor": 7.5, "classical_barrier_to_nonradiative_capture_eV": 3.02, "emission_peak_if_radiative_eV": 2.93, "emission_width_at_300_K_eV": 0.63}}}, "DD-RSH-CAM": {"method": {"name": "DD-RSH-CAM supercell at one k-point, with the atoms relaxed from where r²SCAN left them after a search in PBEsol, and corrected for its size, with r²SCAN's changes of energy in a larger supercell of 128 atoms", "program": "Our DFT code, after the semilocal runs in VASP 6.6.1, with our own scripts for the search, the relaxations and the size correction", "known_error": "As it's run here, against 31 measured levels of 4d and 5d metals on a site (21 in Si or Ge), this method was 0.17 eV off on average, or 13% of the gap (32% at worst), and mostly too high, where guessing mid-gap is 25% off. Any that it didn't find in the gap (6) count as at its edge. That passed our mark. It gave no value for 2 more. The tests of the method as it's run here weren't blind: the calculation, and our rules for which values count, were refined after results on those cases had been seen, though nothing was fitted to them."}, "values": {"host_band_gap_eV": 5.99, "stable_charges": [3, 2, 1, 0, -1, -2], "transition_levels": [{"charges": "+3/+2", "above_valence_band_eV": 1.36, "below_conduction_band_eV": 4.62}, {"charges": "+2/+1", "above_valence_band_eV": 1.95, "below_conduction_band_eV": 4.04}, {"charges": "+1/0", "above_valence_band_eV": 4.18, "below_conduction_band_eV": 1.81}, {"charges": "0/-1", "above_valence_band_eV": 4.89, "below_conduction_band_eV": 1.1}, {"charges": "-1/-2", "above_valence_band_eV": 5.64, "below_conduction_band_eV": 0.35}], "capture_of_a_carrier": {"charge_before": 2, "captures": "electron", "zero_phonon_line_eV": 4.04, "relaxation_energy_eV": 0.76, "mean_phonon_energy_meV": 97, "huang_rhys_factor": 7.8, "classical_barrier_to_nonradiative_capture_eV": 3.56, "emission_peak_if_radiative_eV": 3.28, "emission_width_at_300_K_eV": 0.65}}}}, "formation_energy_from_the_elements_in_mid_gap": {"about": "The guest comes from its element at 0 K, and any atom that it replaces returns to its own, so no compound limits their chemical potentials. The Fermi level is in the middle of HSE06's gap, and each method has its own lowest charge there. The elements have r²SCAN's structures and magnetic orders in each method, but for weak moments and moves worth under 0.05 eV, and any change that r²SCAN found in a larger supercell is added in each. Unless it's noted otherwise, the r²SCAN and rev-vdW-DF2 values are VASP's, shifted by our DFT code's difference from it on single points in r²SCAN. The HSE06 value comes from the same code and supercells as its levels, with no dispersion forces. The rev-vdW-DF2 value comes from single points in VASP on r²SCAN's structures and spins, at each charge within 0.5 eV of the lowest in r²SCAN. HSE06's and rev-vdW-DF2's formation energies haven't been checked against measurements. HSE06's value rests on elemental Mo, and a hybrid is poorly suited to a metal with partly filled d bands.", "r²SCAN": {"program": "VASP, shifted towards our DFT code", "charge": 1, "energy_eV": 4.51}, "HSE06": {"program": "our DFT code", "charge": 1, "energy_eV": 4.46, "by_charge_with_fermi_level_at_valence_band_top_eV": {"+3": -0.71, "+2": 0.26, "+1": 1.84, "0": 5.53, "−1": 9.89, "−2": 14.94}}, "rev-vdW-DF2": {"program": "VASP, shifted towards our DFT code", "charge": 1, "energy_eV": 4.82}, "agreement": {"on_the_sign": "they agree", "spread_eV": 0.36, "spread_as_percent_of_the_mean_size": 8}}, "explaining_quantities": {"about": "These are for the first supercell, and the charges that came out stable, except those whose energy is only an estimate. Each functional relaxes from the last one's structure, and stops once it's predicted to gain under 8 meV more (16 in r²SCAN, after its first step), so distances may be a few hundredths of an Å off its own minimum, or still the last one's. One k-point can split bonds that should be equal, by as much as 6% for a soft centre in a narrow gap, and so a splitting of that size doesn't show a real distortion. A guest's move off its site may be false too. Orbitals are Kohn–Sham ones at the supercell's one k-point, which misses the band edges, and count from that functional's own valence-band top with no correction for the cell's charge, so they aren't transition levels. The nearest atoms needn't all be bonded.", "host_band_edges_on_r²SCAN's_structure_with_the_mean_potentials_aligned": {"r²SCAN": {"valence_band_top_eV": 0.0, "conduction_band_bottom_eV": 4.48}, "HSE06": {"valence_band_top_eV": -0.63, "conduction_band_bottom_eV": 4.59}}, "host_static_permittivity_in_r²SCAN_principal_values": [8.0, 8.0, 9.3], "r²SCAN": {"moments_and_shares": "within VASP's atomic spheres", "nearest_atoms_of_the_replaced_atom_Å": {"N": [1.88, 1.88, 1.89, 1.9]}, "by_charge": {"+3": {"nearest_atoms_Å": {"N": [1.86, 1.86, 1.88, 1.88]}, "guest_off_its_site_Å": 0.04, "largest_move_of_a_host_atom_Å": 0.12, "the_cell's_moment_μB": 0, "highest_filled_orbital": {"eV": -0.37, "percent_on_the_guest": 1}, "lowest_empty_orbital": {"eV": 1.81, "percent_on_the_guest": 72}}, "+2": {"nearest_atoms_Å": {"N": [1.92, 1.92, 1.93, 1.97]}, "guest_off_its_site_Å": 0.07, "largest_move_of_a_host_atom_Å": 0.08, "the_cell's_moment_μB": 1, "moment_on_the_guest_μB": 0.8, "highest_filled_orbital": {"eV": 1.43, "percent_on_the_guest": 71}, "lowest_empty_orbital": {"eV": 1.92, "percent_on_the_guest": 72}}, "+1": {"nearest_atoms_Å": {"N": [1.98, 1.98, 2.0, 2.07]}, "guest_off_its_site_Å": 0.13, "largest_move_of_a_host_atom_Å": 0.14, "the_cell's_moment_μB": 2, "moment_on_the_guest_μB": 1.6, "highest_filled_orbital": {"eV": 1.66, "percent_on_the_guest": 72}, "lowest_empty_orbital": {"eV": 3.67, "percent_on_the_guest": 70}}, "0": {"is_settled": false, "nearest_atoms_Å": {"N": [2.05, 2.06, 2.1, 2.11]}, "guest_off_its_site_Å": 0.12, "largest_move_of_a_host_atom_Å": 0.25, "the_cell's_moment_μB": 3, "moment_on_the_guest_μB": 2.24, "highest_filled_orbital": {"eV": 3.17, "percent_on_the_guest": 70}, "lowest_empty_orbital": {"eV": 3.85, "percent_on_the_guest": 68}}, "-1": {"is_settled": false, "nearest_atoms_Å": {"N": [2.08, 2.12, 2.15, 2.23]}, "guest_off_its_site_Å": 0.18, "largest_move_of_a_host_atom_Å": 0.34, "the_cell's_moment_μB": 4, "moment_on_the_guest_μB": 2.74, "highest_filled_orbital": {"eV": 3.18, "percent_on_the_guest": 67}, "lowest_empty_orbital": {"eV": 4.13, "percent_on_the_guest": 73}}, "-2": {"nearest_atoms_Å": {"N": [2.14, 2.23, 2.25, 2.25]}, "guest_off_its_site_Å": 0.25, "largest_move_of_a_host_atom_Å": 0.49, "the_cell's_moment_μB": 5, "moment_on_the_guest_μB": 3.23, "highest_filled_orbital": {"eV": 3.26, "percent_on_the_guest": 67}, "lowest_empty_orbital": {"eV": 5.01, "percent_on_the_guest": 75}}}}, "HSE06": {"moments_and_shares": "Hirshfeld's and Voronoi's, in our DFT code", "nearest_atoms_of_the_replaced_atom_Å": {"N": [1.88, 1.88, 1.89, 1.9]}, "by_charge": {"+3": {"nearest_atoms_Å": {"N": [1.84, 1.85, 1.86, 1.86]}, "guest_off_its_site_Å": 0.03, "largest_move_of_a_host_atom_Å": 0.12, "the_cell's_moment_μB": 0, "highest_filled_orbital": {"eV": -0.39, "percent_on_the_guest": 0}, "lowest_empty_orbital": {"eV": 2.82, "percent_on_the_guest": 54}}, "+2": {"nearest_atoms_Å": {"N": [1.9, 1.9, 1.91, 1.95]}, "guest_off_its_site_Å": 0.07, "largest_move_of_a_host_atom_Å": 0.08, "the_cell's_moment_μB": 1, "moment_on_the_guest_μB": 0.74, "highest_filled_orbital": {"eV": 1.26, "percent_on_the_guest": 52}, "lowest_empty_orbital": {"eV": 3.01, "percent_on_the_guest": 56}}, "+1": {"nearest_atoms_Å": {"N": [1.96, 1.96, 1.97, 2.05]}, "guest_off_its_site_Å": 0.13, "largest_move_of_a_host_atom_Å": 0.12, "the_cell's_moment_μB": 2, "moment_on_the_guest_μB": 1.5, "highest_filled_orbital": {"eV": 1.55, "percent_on_the_guest": 55}, "lowest_empty_orbital": {"eV": 4.64, "percent_on_the_guest": 44}}, "0": {"nearest_atoms_Å": {"N": [2.04, 2.04, 2.06, 2.09]}, "guest_off_its_site_Å": 0.11, "largest_move_of_a_host_atom_Å": 0.23, "the_cell's_moment_μB": 3, "moment_on_the_guest_μB": 2.17, "highest_filled_orbital": {"eV": 3.22, "percent_on_the_guest": 49}, "lowest_empty_orbital": {"eV": 4.79, "percent_on_the_guest": 45}}, "-1": {"nearest_atoms_Å": {"N": [2.09, 2.11, 2.12, 2.2]}, "guest_off_its_site_Å": 0.13, "largest_move_of_a_host_atom_Å": 0.31, "the_cell's_moment_μB": 4, "moment_on_the_guest_μB": 2.73, "highest_filled_orbital": {"eV": 3.4, "percent_on_the_guest": 47}, "lowest_empty_orbital": {"eV": 5.16, "percent_on_the_guest": 47}}, "-2": {"nearest_atoms_Å": {"N": [2.16, 2.21, 2.23, 2.23]}, "guest_off_its_site_Å": 0.2, "largest_move_of_a_host_atom_Å": 0.45, "the_cell's_moment_μB": 5, "moment_on_the_guest_μB": 3.28, "highest_filled_orbital": {"eV": 3.52, "percent_on_the_guest": 49}, "lowest_empty_orbital": {"eV": 6.05, "percent_on_the_guest": 25}}}}, "DD-RSH-CAM": {"moments_and_shares": "Hirshfeld's and Voronoi's, in our DFT code", "nearest_atoms_of_the_replaced_atom_Å": {"N": [1.88, 1.88, 1.89, 1.9]}, "by_charge": {"+3": {"nearest_atoms_Å": {"N": [1.84, 1.84, 1.85, 1.86]}, "guest_off_its_site_Å": 0.03, "largest_move_of_a_host_atom_Å": 0.12, "the_cell's_moment_μB": 0, "highest_filled_orbital": {"eV": -0.4, "percent_on_the_guest": 0}, "lowest_empty_orbital": {"eV": 3.85, "percent_on_the_guest": 54}}, "+2": {"nearest_atoms_Å": {"N": [1.9, 1.9, 1.9, 1.94]}, "guest_off_its_site_Å": 0.07, "largest_move_of_a_host_atom_Å": 0.08, "the_cell's_moment_μB": 1, "moment_on_the_guest_μB": 0.77, "highest_filled_orbital": {"eV": 1.05, "percent_on_the_guest": 49}, "lowest_empty_orbital": {"eV": 4.0, "percent_on_the_guest": 55}}, "+1": {"nearest_atoms_Å": {"N": [1.95, 1.96, 1.97, 2.04]}, "guest_off_its_site_Å": 0.11, "largest_move_of_a_host_atom_Å": 0.11, "the_cell's_moment_μB": 2, "moment_on_the_guest_μB": 1.55, "highest_filled_orbital": {"eV": 1.31, "percent_on_the_guest": 52}, "lowest_empty_orbital": {"eV": 5.62, "percent_on_the_guest": 43}}, "0": {"nearest_atoms_Å": {"N": [2.04, 2.05, 2.06, 2.09]}, "guest_off_its_site_Å": 0.11, "largest_move_of_a_host_atom_Å": 0.23, "the_cell's_moment_μB": 3, "moment_on_the_guest_μB": 2.23, "highest_filled_orbital": {"eV": 3.18, "percent_on_the_guest": 48}, "lowest_empty_orbital": {"eV": 5.78, "percent_on_the_guest": 44}}, "-1": {"nearest_atoms_Å": {"N": [2.1, 2.12, 2.13, 2.21]}, "guest_off_its_site_Å": 0.13, "largest_move_of_a_host_atom_Å": 0.31, "the_cell's_moment_μB": 4, "moment_on_the_guest_μB": 2.83, "highest_filled_orbital": {"eV": 3.44, "percent_on_the_guest": 47}, "lowest_empty_orbital": {"eV": 6.19, "percent_on_the_guest": 45}}, "-2": {"nearest_atoms_Å": {"N": [2.17, 2.22, 2.24, 2.24]}, "guest_off_its_site_Å": 0.19, "largest_move_of_a_host_atom_Å": 0.46, "the_cell's_moment_μB": 5, "moment_on_the_guest_μB": 3.4, "highest_filled_orbital": {"eV": 3.6, "percent_on_the_guest": 51}, "lowest_empty_orbital": {"eV": 6.98, "percent_on_the_guest": 5}}}}}, "structure": {"host": {"relaxed_in": "r²SCAN", "relaxed_by": "our DFT code", "cell": {"a": 10.019, "b": 6.231, "c": 7.364, "beta": 132.87}, "sites": [["Ga", "2a", 0, 0, 0], ["Al", "2a", 0.0854, 0, 0.6667], ["Al", "2a", 0.5012, 0, 0.0005], ["Al", "2a", 0.5827, 0, 0.666], ["Al", "4b", 0.2511, 0.2502, 0.5008], ["Al", "4b", 0.3348, 0.2494, 0.1681], ["N", "2a", 0.3109, 0, 0.0007], ["N", "2a", 0.3929, 0, 0.6667], ["N", "2a", 0.8052, 0, 1], ["N", "2a", 0.8928, 0, 0.6602], ["N", "4b", 0.0613, 0.2506, 0.5008], ["N", "4b", 0.1471, 0.2548, 0.1709]], "starting_structure": "an ordered model of a disordered alloy, made by putting other elements into a structure from the Materials Project or the Crystallography Open Database and relaxing it with the learned potential PET-OMat"}, "defect_in_r²SCAN": {"supercell_vectors_Å": [[-5.009, -6.231, -5.396], [5.009, -6.231, 5.396], [-5.01, -6.231, 5.398]], "the_16_nearest_atoms_from_the_guest_by_charge_Å": {"+3": [["N", 0.57, 0.02, -1.77], ["N", 0.58, 1.55, 0.86], ["N", -1.88, 0.0, 0.0], ["N", 0.55, -1.56, 0.89], ["N", 3.05, -0.01, 0.0], ["Al", 2.56, -1.58, 0.9], ["Al", 2.57, -0.01, -1.82], ["Al", 2.58, 1.57, 0.91], ["Al", -2.57, -1.64, 0.94], ["Al", -0.07, 3.19, -0.03], ["Al", -0.06, 1.63, -2.75], ["Al", -0.06, -1.57, 2.79], ["Al", -2.58, 0.0, -1.89], ["Al", -2.59, 1.63, 0.93], ["Al", -0.07, -3.2, -0.03], ["Ga", -0.08, 1.56, 2.8]], "+2": [["N", 0.51, -1.61, 0.91], ["N", 0.58, 1.63, 0.84], ["N", 0.56, 0.06, -1.84], ["N", -1.97, 0.0, -0.01], ["N", 2.99, 0.0, -0.01], ["Al", 2.49, -1.58, 0.9], ["Al", 2.5, 0.0, -1.84], ["Al", 2.52, 1.59, 0.9], ["Ga", -0.1, 1.58, 2.75], ["Al", -0.09, -1.57, 2.76], ["Al", -2.59, -1.6, 0.91], ["Al", -0.1, -3.19, -0.04], ["Ga", -0.1, -1.6, -2.76], ["Al", -0.1, 3.19, -0.04], ["Al", -2.6, 0.01, -1.86], ["Al", -2.61, 1.61, 0.91]], "+1": [["N", 0.53, 1.67, 0.92], ["N", 0.51, 0.02, -1.91], ["N", 0.49, -1.68, 0.96], ["N", -2.07, 0.0, 0.0], ["N", 2.9, -0.01, 0.0], ["Al", 2.41, -1.61, 0.92], ["Al", 2.42, -0.01, -1.85], ["Al", 2.44, 1.59, 0.92], ["Al", -0.15, 3.17, -0.01], ["Ga", -0.16, 1.57, 2.75], ["Al", -0.14, -1.59, 2.75], ["Al", -0.14, 1.59, -2.75], ["Al", -0.15, -3.18, -0.01], ["Ga", -0.16, -1.61, -2.75], ["Al", -2.64, -1.58, 0.91], ["Al", -2.65, 0.0, -1.82]], "0, not settled": [["N", 0.54, -1.72, 0.98], ["N", 0.59, 1.77, 0.87], ["N", 0.56, 0.13, -2.02], ["N", -2.11, 0.04, -0.05], ["N", 2.94, 0.04, -0.04], ["Al", 2.43, -1.56, 0.88], ["Al", 2.43, 0.06, -1.89], ["Al", 2.46, 1.65, 0.87], ["Al", -0.11, -1.53, 2.7], ["Ga", -0.11, 1.62, 2.66], ["Al", -0.11, -3.14, -0.04], ["Al", -2.62, -1.52, 0.86], ["Ga", -0.11, -1.51, -2.78], ["Al", -2.63, 1.61, 0.85], ["Al", -0.11, 3.2, -0.06], ["Al", -2.63, 0.06, -1.86]], "-1, not settled": [["N", 0.72, -1.64, 1.06], ["N", -2.11, 0.19, -0.03], ["N", 0.69, 0.28, -2.02], ["N", 0.7, 1.91, 0.91], ["Al", -0.01, -2.93, -0.04], ["Al", -2.51, -1.39, 0.88], ["Ga", -0.02, -1.37, -2.68], ["Al", 0.0, -1.38, 2.72], ["Al", 2.55, -1.43, 0.91], ["N", 3.07, 0.16, -0.02], ["Al", -2.54, 0.18, -1.84], ["Al", 2.54, 0.19, -1.86], ["Ga", 0.0, 1.72, 2.65], ["Al", -2.54, 1.75, 0.88], ["Al", 2.54, 1.76, 0.89], ["Al", 0.0, 1.78, -2.76]], "-2": [["N", -2.14, 0.03, 0.01], ["N", 1.03, 0.05, -1.98], ["N", 1.02, 1.75, 0.98], ["N", 0.99, -1.74, 1.03], ["Al", -2.28, -1.57, 0.92], ["Al", -2.31, 0.02, -1.82], ["Al", -2.32, 1.6, 0.92], ["Ga", 0.23, -1.52, -2.64], ["Al", 0.24, -3.06, 0.01], ["Al", 0.25, 1.56, -2.66], ["Al", 0.24, 3.09, 0.01], ["Ga", 0.24, 1.54, 2.68], ["Al", 0.25, -1.53, 2.69], ["Al", 2.81, -1.55, 0.92], ["Al", 2.84, 0.01, -1.79], ["Al", 2.84, 1.58, 0.92]]}}}, "notes": {"on all the methods": ["Charges from +3 to −3 were calculated, in a supercell of 64 atoms whose images lie 9.6 Å apart. There, at one mean-value k-point, away from Γ, VASP relaxed 174 defect structures with PBEsol, and then, with r²SCAN, the best at each charge that the defect held. A relaxation stops, often at its first step in the second functional, once it is predicted to gain under 4 meV more in the first or 8 meV in the second (16 after its first step), and that gain is counted. One that runs out of steps may have up to 50 meV left. The size correction (after Kumagai and Oba) uses a static permittivity of 8.0 to 9.3 by axis. Of the structures in PBEsol, 32 began from random distortions on the reported site, at charges of +3, +2, +1, 0, −1 and −2. Where PBEsol left other forms near the best there, the lowest few were relaxed in r²SCAN too. Last, six in PBEsol began from the best structure of a nearby charge. That stage found no clearly lower state that is counted. Each of three sites of Al had its own search through the charges. The numbers here are for the site Al4, on which the defect costs least in r²SCAN, to within 0.05 eV, at a charge of 0. Of the five sites that Al has, only three were calculated.", "The levels on the other sites are only for information, and are from r²SCAN's energies in the first supercell, counted from HSE06's valence-band top. On Al5 it costs 0.02 eV more in mid-gap, and has (+3/+2) at 1.09 eV; (+2/+1) at 1.75 eV; (+1/0) at 3.84 eV; (0/−1) at 4.36 eV; (−1/−2) at 5.07 eV. On Al3 it costs 0.04 eV more in mid-gap, and has (+3/+2) at 1.06 eV; (+2/+1) at 1.70 eV; (+1/0) at 3.81 eV; (0/−1) at 4.33 eV; (−1/−2) at 5.03 eV.", "Only the nearest neighbours are listed, so longer bonds may be left out.", "An element's sites are numbered in the order in which the structure lists them.", "Every value leaves out spin–orbit coupling, which in r²SCAN hardly changes the host's gap.", "The host was relaxed with its symmetry kept. On a coarser k-mesh that both codes took, VASP's gap with the supercell's PAW files differs from our DFT code's in HSE06 by −0.008 eV (−0.2%), and in DD-RSH-CAM by −0.045 eV (−0.7%). The conduction-band bottom is set by our DFT code's gap, so depths below it from VASP's cells would change by as much against VASP's own.", "DD-RSH-CAM's share of exact exchange comes from the electronic permittivity in r²SCAN, and wasn't made self-consistent. Fitted to the screening in the random-phase approximation on r²SCAN's bands, its inverse range is 1.44 Å⁻¹.", "The search can still miss a lower structure. In 91 settled defects of a random sample, twelve further random starting structures at each charge that they held lowered the least energy at some Fermi level by over 0.1 eV in 11, in r²SCAN's first supercell. The median of those falls was 0.4 eV (17% of the gap), and the largest 1.9 eV. Counting unstable charges too, 27 of 424 states fell by over 0.1 eV. This record's values include no such further random structures.", "To scale any error here, 0.1 eV is 1.9% of this crystal's gap in HSE06. The tests and other runs of ours that the methods' notes cite mostly used earlier builds of the programs."], "on r²SCAN": ["Aligned by the mean electrostatic potential, HSE06's valence-band top lies 0.63 eV below r²SCAN's, and its conduction-band bottom 0.11 eV above r²SCAN's, whose gap is 4.48 eV with the supercell's settings. Unless it is said below, a deep level stays put while those edges move, so its depth changes by that edge's shift.", "With r²SCAN, VASP also relaxed the states that are stable or nearly so in a larger supercell, of 128 atoms whose images lie 11.8 Å apart, and corrected them likewise. That changed their energies by +0.01 eV at +3, +0.05 eV at +2, +0.04 eV at +1, +0.02 eV at 0, +0.08 eV at −1 and +0.15 eV at −2. The results include those changes, while the structures and the relaxation that follows a capture are the first cell's. Any other charge takes the change of the nearest one that was repeated. Counting from the valence-band top, the first cell alone gave (+3/+2) at 1.16 eV; (+2/+1) at 1.78 eV; (+1/0) at 3.89 eV; (0/−1) at 4.41 eV; (−1/−2) at 5.06 eV.", "At a charge of +3, it has 4 N at 1.87 Å, where Al had 4 N at 1.89 Å. At a charge of +2, with one unpaired electron and 88% of the atoms' spin on one Mo, it has 4 N at 1.92 to 1.97 Å, where Al had 4 N at 1.89 Å. At a charge of +1, with two unpaired electrons and 89% of the atoms' spin on one Mo, it has 4 N at 1.98 to 2.07 Å, where Al had 4 N at 1.89 Å. At a charge of 0, with three unpaired electrons and 89% of the atoms' spin on one Mo, it has 4 N at 2.05 to 2.11 Å, where Al had 4 N at 1.89 Å. At a charge of −1, with four unpaired electrons and 86% of the atoms' spin on one Mo, it has 4 N at 2.08 to 2.23 Å, where Al had 4 N at 1.89 Å.", "At a charge of −3 it or the atoms near it can rearrange, but the best such structure that was found misses being stable by 0.77 eV where it comes nearest: it has 1 N at 1.80 Å, where Al had 4 N at 1.89 Å (of which 3 N are now 2.32 to 2.38 Å away), and lies 0.6 Å off the site.", "These energies put the crystal 2 meV per atom above its competing phases of other formulas, which is within the functional's error, so it is taken as level with them, which narrows the chemical potentials' range or fixes them.", "Of that relaxation, 0.24 eV is the correction for the cell's size, mostly for the ions' polarisation beyond it. The motion and its forces are only those within the cell. By the forces that set off that motion, the phonons' mean energy is 92 meV, and so the Huang–Rhys factor is 6.8. That makes the band 0.57 eV wide at half its height in the cold, and 0.58 eV at 300 K. The two states' parabolas cross 3.2 eV up, which is the classical barrier to capture without light. Any error in HSE06's gap passes into these energies. Stiff modes rule the phonons' mean energy, so the Huang–Rhys factor is a lower bound. This isn't the light of a transition within Mo's own d or f shells, which wasn't calculated. In our tests of an earlier version of this method in GaN, emission peaks were 0.15 to 0.9 eV too low, or 4 to 26% of its gap.", "Where Mo has a partly filled d or f shell, its levels are less sure, since r²SCAN misplaces such a shell. The spin isn't settled, since in the first supercell, with one unpaired electron the charge of 0 lies only about 0.02 eV higher than with three; and with no unpaired electrons the charge of −1 lies only about 0.14 eV higher than with four. That near the conduction-band bottom, and at so high a charge, (−1/−2) may not lie in the gap at all, given the error of the correction for the cell's size.", "N₂ is taken as no richer than at 1000 K and 1 bar, and all else is at 0 K. With the Fermi level less than 1.04 eV above the valence-band top its energy is below zero, so it would form until it had pushed the Fermi level back.", "The size correction reaches 2.7 eV in the first supercell, so the energy at a charge of +3 and −3 is less sure. The level (−1/−2) lies inside r²SCAN's own conduction band, and would leave the gap if it moved with that edge to HSE06's. Its structure at a charge of −2 isn't described here, and may differ by bonds that are broken or made. HSE06 often makes so wide a gap too narrow, by a few tenths of an eV or, in the widest, by over 2 eV, so levels may lie further from one edge or both than is given, and one just inside the true gap may be missed. The edges' error also passes into the formation energies of charged states, and of those with a shallow or localised carrier.", "The chemical potentials rest on energies at 0 K in r²SCAN, by our DFT code, of the elements, the host and any competing phases, each relaxed within its symmetry and searched for lower magnetic states in small cells. Those phases were picked from lists of known and predicted crystals by earlier calculations and learned potentials' estimates, so one may have been missed. Unmeasured cells that seem to be only the host with a little of the guest weren't counted."], "on HSE06": ["Our DFT code then relaxed the perfect cell and ten of the defect's structures in HSE06, on the same lattice. The perfect cell's atoms moved by up to 0.01 Å, which gained 0.01 eV, and the defect's structures were given the same moves beforehand. The valence-band top and the gap of 5.23 eV are HSE06's by our DFT code for the crystal's own cell, whose atoms were relaxed likewise, but on a k-mesh and with its symmetry kept. That hardly changed the gap.", "At each structure's end our DFT code searched for a lower electronic state, with the net spin free. The atoms were held in that search, so it can miss a state that is lower only once they have moved. For the states that count it found none more than 0.03 eV lower.", "With r²SCAN, VASP also relaxed the states that are stable or nearly so in a larger supercell, of 128 atoms whose images lie 11.8 Å apart, and corrected them likewise. That changed their energies by +0.01 eV at +3, +0.05 eV at +2, +0.04 eV at +1, +0.02 eV at 0, +0.08 eV at −1 and +0.15 eV at −2. HSE06 wasn't run in that cell, and its energies at those charges are given the same changes. Any other charge takes the change of the nearest one that was repeated.", "As the Fermi level rises through the gap, the defect's charge goes from +3 to +2, then +1, then 0, then −1, then −2. (+3/+2) lies 0.97 eV above the valence-band top and 4.26 eV below the conduction-band bottom. (+2/+1) lies 1.59 eV above the valence-band top and 3.64 eV below the conduction-band bottom. (+1/0) lies 3.68 eV above the valence-band top and 1.55 eV below the conduction-band bottom. (0/−1) lies 4.36 eV above the valence-band top and 0.87 eV below the conduction-band bottom. (−1/−2) lies 5.05 eV above the valence-band top and 0.18 eV below the conduction-band bottom.", "Counting from the valence-band top, the study from r²SCAN's energies, in the same gap, has (+3/+2) at 1.20 eV; (+2/+1) at 1.76 eV; (+1/0) at 3.87 eV; (0/−1) at 4.48 eV; (−1/−2) at 5.13 eV.", "At a charge of +3, it has 4 N at 1.85 Å, where Al had 4 N at 1.89 Å. At a charge of +2, with one unpaired electron and 73% of the atoms' spin on one Mo, it has 4 N at 1.90 to 1.95 Å, where Al had 4 N at 1.89 Å. At a charge of +1, with two unpaired electrons and 75% of the atoms' spin on one Mo, it has 4 N at 1.96 to 2.05 Å, where Al had 4 N at 1.89 Å. At a charge of 0, with three unpaired electrons and 72% of the atoms' spin on one Mo, it has 4 N at 2.04 to 2.09 Å, where Al had 4 N at 1.89 Å. At a charge of −1, with four unpaired electrons and 68% of the atoms' spin on one Mo, it has 4 N at 2.09 to 2.20 Å, where Al had 4 N at 1.89 Å.", "At a charge of −3 it can rearrange, but the best such structure that was found misses being stable by 0.79 eV where it comes nearest: it has 1 N at 1.79 Å, where Al had 4 N at 1.89 Å (of which 3 N are now 2.31 to 2.36 Å away), and lies 0.6 Å off the site.", "The defect's own relaxation in HSE06 gained 0.04 eV at +3, 0.03 eV at +2, 0.03 eV at +1, 0.03 eV at 0, 0.04 eV at −1, 0.03 eV at −2 and 0.02 eV at −3.", "At a charge of +2 the defect can capture an electron from the conduction-band bottom, which frees 3.64 eV. The atoms then move, by 1.0 amu^½ Å in mass-weighted distance, and give 0.71 eV to phonons, so the emission peaks at 2.93 eV. Of that relaxation, 0.24 eV is the correction for the cell's size, mostly for the ions' polarisation beyond it. The motion and its forces are only those within the cell. By the forces that set off that motion, the phonons' mean energy is 95 meV, and so the Huang–Rhys factor is 7.5. That makes the band 0.61 eV wide at half its height in the cold, and 0.63 eV at 300 K. The two states' parabolas cross 3.0 eV up, which is the classical barrier to capture without light. Any error in HSE06's gap passes into these energies. Stiff modes rule the phonons' mean energy, so the Huang–Rhys factor is a lower bound. This isn't the light of a transition within Mo's own d or f shells, which wasn't calculated. This hybrid's light, as it's calculated here, wasn't checked against measurement.", "Where Mo has a partly filled d or f shell, its levels are less sure, since its starting structures and spins come from semilocal functionals, and a hybrid too can misplace such a shell. That near the conduction-band bottom, and at so high a charge, (−1/−2) may not lie in the gap at all, given the error of the correction for the cell's size.", "HSE06 often makes so wide a gap too narrow, by a few tenths of an eV or, in the widest, by over 2 eV, so levels may lie further from one edge or both than is given, and one just inside the true gap may be missed."], "on DD-RSH-CAM": ["Our DFT code then relaxed the perfect cell and eleven of the defect's structures in DD-RSH-CAM, on the same lattice. The perfect cell's atoms moved by up to 0.01 Å, which gained 0.00 eV, and the defect's structures were given the same moves beforehand. The valence-band top and the gap of 5.99 eV are DD-RSH-CAM's by our DFT code for the crystal's own cell, whose atoms were relaxed likewise, but on a k-mesh and with its symmetry kept. That hardly changed the gap. DD-RSH-CAM's share of exact exchange falls from 100% at short range to 23% at long range, which is the inverse of the crystal's electronic permittivity, and is half way between at 0.3 Å.", "At each structure's end our DFT code searched for a lower electronic state, with the net spin free. The atoms were held in that search, so it can miss a state that is lower only once they have moved. For the states that count it found none more than 0.03 eV lower.", "With r²SCAN, VASP also relaxed the states that are stable or nearly so in a larger supercell, of 128 atoms whose images lie 11.8 Å apart, and corrected them likewise. That changed their energies by +0.01 eV at +3, +0.05 eV at +2, +0.04 eV at +1, +0.02 eV at 0, +0.08 eV at −1 and +0.15 eV at −2. DD-RSH-CAM wasn't run in that cell, and its energies at those charges are given the same changes. Any other charge takes the change of the nearest one that was repeated.", "As the Fermi level rises through the gap, the defect's charge goes from +3 to +2, then +1, then 0, then −1, then −2. (+3/+2) lies 1.36 eV above the valence-band top and 4.62 eV below the conduction-band bottom. (+2/+1) lies 1.95 eV above the valence-band top and 4.04 eV below the conduction-band bottom. (+1/0) lies 4.18 eV above the valence-band top and 1.81 eV below the conduction-band bottom. (0/−1) lies 4.89 eV above the valence-band top and 1.10 eV below the conduction-band bottom. (−1/−2) lies 5.64 eV above the valence-band top and 0.35 eV below the conduction-band bottom.", "Counting from the valence-band top, the study from r²SCAN's energies, in HSE06's gap of 5.2 eV, has (+3/+2) at 1.20 eV; (+2/+1) at 1.76 eV; (+1/0) at 3.87 eV; (0/−1) at 4.48 eV; (−1/−2) at 5.13 eV.", "At a charge of +3, it has 4 N at 1.85 Å, where Al had 4 N at 1.89 Å. At a charge of +2, with one unpaired electron and 76% of the atoms' spin on one Mo, it has 4 N at 1.90 to 1.94 Å, where Al had 4 N at 1.89 Å. At a charge of +1, with two unpaired electrons and 77% of the atoms' spin on one Mo, it has 4 N at 1.95 to 2.04 Å, where Al had 4 N at 1.89 Å. At a charge of 0, with three unpaired electrons and 74% of the atoms' spin on one Mo, it has 4 N at 2.04 to 2.09 Å, where Al had 4 N at 1.89 Å. At a charge of −1, with four unpaired electrons and 71% of the atoms' spin on one Mo, it has 4 N at 2.10 to 2.21 Å, where Al had 4 N at 1.89 Å.", "The defect's own relaxation in DD-RSH-CAM gained 0.07 eV at +3, 0.05 eV at +2, 0.04 eV at +1, 0.03 eV at 0, 0.04 eV at −1, 0.05 eV at −2 and 0.03 eV at −3.", "At a charge of +2 the defect can capture an electron from the conduction-band bottom, which frees 4.04 eV. The atoms then move, by 1.0 amu^½ Å in mass-weighted distance, and give 0.76 eV to phonons, so the emission peaks at 3.28 eV. Of that relaxation, 0.24 eV is the correction for the cell's size, mostly for the ions' polarisation beyond it. The motion and its forces are only those within the cell. By the forces that set off that motion, the phonons' mean energy is 97 meV, and so the Huang–Rhys factor is 7.8. That makes the band 0.64 eV wide at half its height in the cold, and 0.65 eV at 300 K. The two states' parabolas cross 3.6 eV up, which is the classical barrier to capture without light. Any error in DD-RSH-CAM's gap passes into these energies. Stiff modes rule the phonons' mean energy, so the Huang–Rhys factor is a lower bound. This isn't the light of a transition within Mo's own d or f shells, which wasn't calculated. This hybrid's light, as it's calculated here, wasn't checked against measurement.", "Where Mo has a partly filled d or f shell, its levels are less sure, since its starting structures and spins come from semilocal functionals, and a hybrid too can misplace such a shell."]}, "run_times": ["HSE06 single point, with a search for lower states, in our DFT code, 2 runs (64 atoms): 99 to 156 s each on 8 vCPUs (AMD EPYC).", "HSE06 relaxation, with a search for lower states, in our DFT code, 11 runs (64 atoms): 53 to 2,831 s each on 8 vCPUs (AMD EPYC, Intel Xeon).", "HSE06 band edges of the host in our DFT code (16 atoms): 16 s on 16 vCPUs (AMD EPYC).", "HSE06 relaxation of the host's own cell in our DFT code (16 atoms): 155 s on 8 vCPUs (Intel Xeon).", "HSE06 band edges of the host in our DFT code (16 atoms): 84 s on 8 vCPUs (Intel Xeon).", "DD-RSH-CAM single point, with a search for lower states, in our DFT code, 2 runs (64 atoms): 124 to 236 s each on 8 vCPUs (AMD EPYC).", "DD-RSH-CAM relaxation, with a search for lower states, in our DFT code, 12 runs (64 atoms): 70 to 4,648 s each on 8 vCPUs (AMD EPYC, Intel Xeon).", "DD-RSH-CAM band edges of the host in our DFT code (16 atoms): 28 s on 16 vCPUs (AMD EPYC).", "DD-RSH-CAM relaxation of the host's own cell in our DFT code (16 atoms): 94 s on 8 vCPUs (AMD EPYC).", "DD-RSH-CAM band edges of the host in our DFT code (16 atoms): 79 s on 8 vCPUs (AMD EPYC).", "HSE06 single point of a reference in our DFT code, 2 runs (1 atoms): 12 to 58 s each on 8 vCPUs (AMD EPYC, Intel Xeon).", "r²SCAN single point, with a search for lower states, in our DFT code, 7 runs (64 atoms): 20 to 94 s each on 8 vCPUs (AMD EPYC, Intel Xeon).", "r²SCAN single point of a reference in our DFT code, 2 runs (1 atoms): 3 to 13 s each on 8 vCPUs (AMD EPYC, Intel Xeon).", "G₀W₀ of the host in our DFT code (16 atoms): 24 s on 16 vCPUs (AMD EPYC).", "G₀W₀ of a doped supercell in our DFT code (64 atoms): 48 s on 16 vCPUs (Intel Xeon)."]}